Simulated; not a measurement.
{"formula": "Ba2GeS4", "space_group": "Pnma", "property": "Seebeck coefficient against doping and temperature", "of": {"carriers": "holes"}, "method": {"name": "Boltzmann equation at a constant relaxation time, on HSE06's bands with spin–orbit coupling, as our own script fitted them to its levels and r²SCAN's", "program": "The DFT code and BoltzTraP2 26.3.1", "known_error": "In our only tests with gaps over 1 eV in r²SCAN, on three oxides and TiCoSb, whose gaps reach 2.2 eV, it fell short of all 14 measured coefficients, typically by a third. Our checks add no k-points between the lines that a note describes, so a value can occasionally be off by several times what they show, above all where many bands cross near an edge, as in a supercell."}, "notes": ["Each mass is that of one parabolic band with as many holes and the same conductivity or Seebeck coefficient.", "The values without an axis are for grains of all orientations side by side.", "While one sign of carrier conducts, the coefficient depends on how the relaxation time changes with energy, and not on its length. The second set of values has scattering in proportion to the density of states, which in doped crystals missed measurements by more, nearly always falling short, and sometimes had the wrong sign.", "Doping only moves the Fermi level in the static crystal's bands, which is crude at 10²¹ per cm³. Phonon drag and polarons are left out, and whether the crystal can be so doped or so heated isn't calculated.", "The remaining notes are on the crystal's structure and ground state.", "A real form can lie above another if it is made at high pressure or temperature. DFT can also misrank two forms, as r²SCAN puts rutile above anatase, and hcp Co above bcc.", "The gap in r²SCAN+rVV10 is typically 20 to 30% too narrow, by our tests."], "values": {"net_doping_per_cm3": [1e+18, 1e+19, 1e+20, 1e+21], "seebeck_coefficient_microvolt_per_K": {"300 K": [544, 348, 175, 72], "600 K": [673, 475, 284, 127], "900 K": [739, 541, 345, 165]}, "seebeck_coefficient_with_scattering_by_density_of_states_microvolt_per_K": {"300 K": [467, 271, 94, 11], "600 K": [574, 376, 186, 46], "900 K": [644, 446, 252, 85]}, "seebeck_coefficient_by_axis_microvolt_per_K": {"a": {"300 K": [530, 335, 174, 150], "600 K": [733, 536, 350, 186], "900 K": [796, 598, 401, 209]}, "b": {"300 K": [545, 350, 176, 59], "600 K": [665, 467, 275, 113], "900 K": [726, 528, 332, 151]}, "c": {"300 K": [541, 346, 172, 116], "600 K": [703, 506, 318, 174], "900 K": [784, 586, 391, 211]}}, "conductivity_over_relaxation_time_1e18_per_ohm_m_s": {"300 K": [0.038, 0.38, 3.5, 24], "600 K": [0.028, 0.28, 2.7, 21], "900 K": [0.021, 0.21, 2.1, 17]}, "conductivity_over_relaxation_time_by_axis_1e18_per_ohm_m_s": {"a": {"300 K": [0.0061, 0.06, 0.51, 5.4], "600 K": [0.0054, 0.054, 0.54, 6.0], "900 K": [0.0055, 0.055, 0.55, 5.7]}, "b": {"300 K": [0.098, 0.97, 9.1, 60], "600 K": [0.071, 0.7, 6.7, 49], "900 K": [0.051, 0.51, 4.9, 40]}, "c": {"300 K": [0.01, 0.099, 0.9, 6.6], "600 K": [0.0079, 0.079, 0.77, 7.1], "900 K": [0.0073, 0.073, 0.72, 7.0]}}, "fermi_level_below_the_valence_band_top_eV": {"300 K": [-0.1, -0.03, 0.04, 0.16], "600 K": [-0.27, -0.15, -0.02, 0.14], "900 K": [-0.47, -0.29, -0.11, 0.1]}, "conductivity_mass_in_electron_masses": {"300 K": [0.74, 0.75, 0.8, 1.2], "600 K": [1.0, 1.0, 1.1, 1.4], "900 K": [1.3, 1.3, 1.4, 1.6]}, "seebeck_mass_in_electron_masses": {"300 K": [1.5, 1.5, 1.7, 2.5], "600 K": [2.0, 2.0, 2.1, 2.4], "900 K": [2.2, 2.2, 2.3, 2.3]}, "highest_power_factor_over_relaxation_time_1e10_W_per_m_K2_s": {"300 K": 14, "600 K": 34, "900 K": 48}, "doping_at_that_power_factor_per_cm3": {"300 K": 5e+20, "600 K": 7e+20, "900 K": 9e+20}, "seebeck_coefficient_at_that_power_factor_microvolt_per_K": {"300 K": 99, "600 K": 148, "900 K": 171}, "with_a_coefficient_of_at_least_100_microvolt_per_K": {"highest_power_factor_over_relaxation_time_1e10_W_per_m_K2_s": {"300 K": 14}, "doping_at_that_power_factor_per_cm3": {"300 K": 5e+20}, "seebeck_coefficient_at_that_power_factor_microvolt_per_K": {"300 K": 101}}, "gap_of_these_bands_eV": 3.36}, "structure": {"cell": {"a": 8.963, "b": 6.831, "c": 12.279}, "sites": [["Ba", "4c", 0.0186, 0.25, 0.1704], ["Ba", "4c", 0.3738, 0.25, 0.9179], ["Ge", "4c", 0.2725, 0.25, 0.5754], ["S", "4c", 0.0161, 0.25, 0.9048], ["S", "4c", 0.1877, 0.25, 0.4062], ["S", "8d", 0.1743, 0.5131, 0.6471]], "relaxed_in": "r²SCAN+rVV10", "starting_structure": "a measured one from the Crystallography Open Database"}, "ground_state": {"method": "r²SCAN+rVV10", "program": "dft", "energy_above_hull_meV_per_atom": 15, "magnetic_order": "none"}, "notes_on_the_results": {"notes": ["The bands are r²SCAN's, corrected by a fit to HSE06's own levels at 35 k-points. Near the edges the fit misses a point that is left out of it by about 2 meV, on average.", "The bands have a gap of 3.36 eV, against a gap of 2.75 eV in r²SCAN with spin–orbit coupling.", "The sums count the calculated bands' states within 1.2 eV of the band edges, with BoltzTraP2's limit on the Fermi function's argument (fd._FD_XMAX) set to 60. For the second set, our script finds the mean squared velocity at each energy in bins of 0.005 meV, on up to eight randomly shifted k-meshes.", "BoltzTraP2 interpolated the bands from 459 k-points that symmetry leaves distinct, and misses further points near the edges by about 2 meV. The crystal's lattice planes lie up to 12.3 Å apart, so each k-point near a band edge was put on a line of 16 across the zone, at right angles to those planes. As a check, the sums were repeated with lines of half as many, and with a Fourier series that is smoother from one line to the next, each time with other random shifts. That changes the given tables of Seebeck coefficients and conductivities by 5% or less, with a coefficient's size taken as at least 86 μV/K and at most 500.", "The highest power factor is sought among the dopings of 10¹⁷ to 10²¹ per cm³ that give the coefficient the carriers' own sign, and leave the Fermi level within 0.5 eV of the gap. At 300 K its coefficient is under 100 μV/K in size, so the carriers' own conduction of heat would leave a poor thermoelectric.", "The remaining notes are on the crystal's structure and ground state.", "The crystal lies 15 meV per atom above another structure of this formula, one built by analogy with a form of Sr₂GeS₄, in space group P2_1/m."]}, "run_times": {"this_property": ["r²SCAN single point (28 atoms, 18 k-points): 24 s on 4 vCPUs (AMD EPYC).", "r²SCAN single point (28 atoms, 48 k-points): 8 s on 16 vCPUs (AMD EPYC).", "r²SCAN single point with band energies, 2 runs (28 atoms, 18 k-points): 13 s (bands at 19 k-points) and 22 s (bands at 44 k-points) on 16 vCPUs (AMD EPYC).", "r²SCAN+SOC single point with band energies, 7 runs (28 atoms, 18 k-points): from 27 s (bands at 5 k-points) to 85 s (bands at 42 k-points) on 16 vCPUs (AMD EPYC), summing to 6.9 min.", "Gaussian-process model of a hybrid's correction to the bands, 3 runs: 2 to 3 s each on 4 vCPUs (AMD EPYC), summing to 7 s.", "HSE06+SOC single point with band energies, 5 runs (28 atoms, 8 k-points, bands at 6 k-points, light settings): 2.4 to 2.7 min each on 32 vCPUs (AMD EPYC), summing to 12 min.", "r²SCAN+SOC single point with band energies, 5 runs (28 atoms, 18 k-points): from 1.7 min to 2.5 min (both of those: bands at 62 k-points) on 16 vCPUs (Intel Xeon), summing to 11 min.", "BoltzTraP2, band interpolation and Boltzmann transport, 3 runs (28 atoms, 26 bands): from 21 s to 40 s (both of those: 459 irreducible k-points) on 4 vCPUs (Intel Xeon), summing to 83 s.", "Together these used 12 vCPU-hours."]}}